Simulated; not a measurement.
{"material": "amorphous SiO₂/largely crystalline HfO₂ with an oxide layer of 75% V and 25% Ti", "family": "dipole layers between amorphous silica and largely crystalline hafnia", "design": {"dopant": "V", "codopant": "Ti", "share": 25}, "added_cations_1e14_per_cm2": {"Ti": 1.81, "V": 5.44}, "method": "Learned potentials made this structure. NEP89 quenched the two films, and PET-MAD relaxed them, and then, with every mass set to 25 u, melted the middle of the stack at 5000 K, held it at 3200 K for 4.5 ps, cooled it to 1400 K in 9 ps and then to 100 K, and relaxed it. r²SCAN at 500 eV (PAW, Γ point, dipole correction) then relaxed it for up to 12 steps, towards 0.12 eV/Å. Atoms tagged 0 stayed where the potentials put them, and those tagged 2 moved as one body. The undoped stacks' and crystalline oxides' values were calculated beforehand in the DFT code, with the same PAW files. A threshold shift is the vacuum step of a blank, which is the same stack with a layer of HfO₂, less this stack's.", "check_against_measurements": "This method missed its check: for six elements, differences between mean shifts were 0.32 V off, where 0.25 was allowed and predicting no change gives 0.44. That supports a large change's direction, and not its size. The other quantities are unchecked. Measured with Ti alone, in other stacks: about +0.25 V for 1 nm of its oxide (Maeng et al., Applied Physics Letters 96, 082905, 2010). No measured shift was compared for V.", "limits": "There is no silicon channel, gate metal or fixed charge, and the layer was put at the interface by hand. The potentials have no explicit long-range electrostatics. PET-MAD's energies favour large dipoles more than r²SCAN's do, so it probably exaggerates differences between layers. The slab's free faces can set its gap. The melt's height is fixed by an assumed volume for each oxide, which the added thickness mostly repeats.", "note": "This is one small glass. Its step scatters from glass to glass by 0.6 to 1.2 V, depending on the layer, so only the mean of many is a prediction. A state's shares are as the DFT code divides it among the atoms, and another division would give other shares.", "zero_of_the_shifts": "The blank only adds HfO₂ to HfO₂, which should shift nothing, yet its vacuum step lies 0.26 ± 0.05 V from that of the stack with no layer, for an unknown cause. So the zero of these shifts is unsure by about that much, and those from the blank were mostly more negative than the measured ones. This layer's mean shift is negative from the blank and positive from the stack with no layer, so the calculation doesn't show which way it moves a threshold.", "threshold_shift_of_all_cells_V": {"mean": -0.222, "standard_error": 0.061, "cells": 125, "mean_from_the_stack_with_no_layer": 0.061}, "r2SCAN": {"vacuum_step_hafnia_less_silica_eV": -1.385, "slab_gap_eV": 2.219, "highest_filled_state_shares": {"Si": 0.0, "O": 0.95, "Hf": 0.05, "V": 0.0, "Ti": 0.0}, "lowest_empty_state_shares": {"Si": 0.01, "O": 0.28, "Hf": 0.0, "V": 0.69, "Ti": 0.02}, "threshold_shift_V": -0.707, "largest_force_left_eV_per_angstrom": 0.106, "dopants": {"Ti": {"effective_coordination_number": 3.86, "oxygen_bond_angstrom": 1.804, "share_of_its_oxygens_on_Si": 0.43, "share_of_its_oxygens_on_Hf": 0.29}, "V": {"effective_coordination_number": 3.77, "oxygen_bond_angstrom": 1.733, "share_of_its_oxygens_on_Si": 0.14, "share_of_its_oxygens_on_Hf": 0.59}}, "Si_O_Si_bridges": 43, "oxygens_on_one_Si": 10, "O_O_bonds": 0}, "structure_from_the_learned_potentials": {"cell_angstrom": [10.5, 10.5, 30.0], "elements": "Si O Si Si Si O O O O Si O O Si O O O O O Si O O Si O O Si Si O Si O Si O O O O Si O O Si O Si O O O Si Si O Si Si Si O Si O O O Si O O O O O O O O Si O O O O O Si O O O Hf Hf Hf Hf Hf Hf O Hf O Hf O O O O O Hf Hf O O O O Hf O O O Hf O O O O O Hf O O O O Hf Hf Hf Hf O O O O O O O O Hf O Hf O O O Hf O O O O Hf O O O O Hf O Hf O O Hf O V O O V O O Ti V O V O O O O O O O O V O O O V O O Ti O", "tags": "111101100011101111100011001001100010010001111001001111000110010000110111121221211111212122211222211112121211212212112211112112211122112222221222111111111111111111111111111", "positions_angstrom": [[7.919, 8.873, 12.211], [8.111, 10.446, 12.014], [4.944, 8.787, 10.136], [2.612, 7.856, 9.434], [8.864, 7.868, 6.494], [10.162, 1.444, 12.077], [1.996, 7.826, 10.916], [5.533, 2.681, 6.832], [7.373, 4.471, 6.192], [2.384, 2.802, 9.047], [1.013, 9.435, 13.525], [9.304, 4.082, 10.449], [4.637, 6.18, 11.714], [10.433, 10.126, 8.722], [5.304, 10.279, 10.621], [8.729, 1.304, 9.874], [8.074, 8.208, 10.733], [3.241, 1.644, 9.814], [7.51, 7.51, 9.399], [9.747, 3.645, 5.543], [7.304, 3.575, 8.636], [9.928, 2.061, 5.923], [5.27, 3.493, 12.889], [9.124, 8.294, 13.099], [4.35, 5.27, 8.951], [6.373, 3.944, 7.342], [3.542, 9.158, 9.383], [0.784, 9.171, 7.71], [3.167, 4.187, 8.832], [1.707, 6.468, 11.726], [0.979, 5.55, 10.605], [6.188, 0.344, 5.813], [8.029, 0.079, 7.658], [1.421, 7.861, 8.396], [0.367, 4.085, 10.876], [2.064, 2.247, 7.584], [4.922, 0.519, 8.165], [6.053, 2.27, 12.091], [10.311, 8.581, 6.573], [8.949, 4.845, 6.324], [3.718, 6.763, 9.031], [0.773, 6.808, 12.963], [6.505, 8.739, 12.948], [8.462, 4.595, 9.174], [4.742, 1.035, 9.734], [1.906, 10.106, 7.027], [2.13, 1.106, 6.45], [8.676, 1.322, 11.479], [5.07, 1.144, 6.665], [5.334, 5.141, 7.683], [2.198, 10.224, 14.307], [4.712, 7.747, 11.348], [5.568, 2.203, 10.539], [7.669, 5.923, 9.631], [7.746, 10.481, 6.052], [3.649, 1.097, 5.867], [9.071, 6.394, 5.819], [5.045, 5.215, 10.452], [5.592, 6.008, 13.04], [9.815, 1.931, 7.552], [0.899, 1.515, 5.452], [3.625, 9.601, 13.925], [9.45, 4.824, 7.881], [9.256, 0.728, 8.491], [8.181, 7.773, 7.979], [7.981, 8.925, 5.613], [3.122, 5.812, 12.178], [7.663, 2.481, 12.026], [8.751, 1.072, 5.335], [0.106, 8.107, 13.662], [6.03, 8.108, 9.168], [1.057, 3.005, 9.905], [1.732, 1.134, 20.999], [7.019, 9.112, 24.236], [5.426, 7.588, 19.256], [8.769, 6.528, 23.137], [5.266, 1.276, 23.134], [3.662, 5.043, 20.473], [5.266, 6.526, 23.138], [6.171, 8.544, 17.649], [8.699, 7.322, 19.375], [3.48, 6.877, 19.442], [8.774, 2.014, 18.96], [9.756, 2.612, 14.667], [1.765, 10.407, 24.605], [8.846, 6.086, 21.006], [0.022, 5.12, 22.657], [1.995, 3.892, 20.187], [0.018, 9.115, 24.236], [1.766, 6.526, 23.141], [0.014, 10.369, 22.652], [5.0, 9.28, 20.281], [8.59, 3.649, 20.219], [3.515, 10.364, 22.65], [0.018, 3.863, 24.238], [7.018, 2.389, 22.846], [1.765, 2.713, 24.662], [5.371, 6.374, 21.036], [5.558, 9.989, 14.159], [8.792, 7.634, 17.332], [7.365, 8.57, 20.036], [8.768, 7.964, 24.664], [8.83, 0.85, 20.953], [5.266, 10.405, 24.607], [6.777, 10.431, 20.522], [0.018, 7.645, 22.846], [8.347, 2.836, 17.203], [2.082, 10.074, 15.967], [8.765, 10.406, 24.611], [3.533, 0.249, 20.322], [8.768, 1.277, 23.136], [3.518, 9.112, 24.235], [0.18, 10.333, 20.602], [1.767, 7.966, 24.665], [1.566, 6.234, 21.024], [4.288, 4.676, 15.316], [7.019, 10.362, 22.651], [3.516, 7.639, 22.849], [5.208, 1.141, 21.069], [0.051, 7.736, 15.199], [6.705, 7.033, 15.51], [6.938, 4.835, 20.598], [0.017, 2.397, 22.843], [0.091, 6.647, 16.748], [7.102, 1.007, 18.948], [7.018, 7.639, 22.847], [8.764, 5.155, 24.608], [1.594, 7.601, 19.507], [3.543, 9.707, 18.253], [2.139, 6.272, 16.859], [5.267, 2.713, 24.66], [3.513, 5.112, 22.655], [0.057, 4.69, 20.44], [3.455, 1.696, 18.706], [7.015, 5.113, 22.652], [3.516, 2.39, 22.847], [5.265, 5.154, 24.61], [3.516, 3.861, 24.238], [8.769, 2.714, 24.664], [1.764, 1.278, 23.133], [4.745, 6.378, 17.354], [5.268, 7.964, 24.661], [7.017, 3.861, 24.236], [1.767, 5.156, 24.617], [0.506, 10.216, 17.185], [7.089, 9.697, 15.458], [6.997, 6.119, 19.054], [5.559, 4.649, 14.138], [4.53, 0.59, 16.079], [5.255, 3.876, 20.456], [0.494, 2.281, 13.41], [3.59, 5.335, 16.935], [7.029, 4.206, 14.815], [3.332, 0.486, 17.219], [0.2, 3.033, 19.0], [1.947, 1.3, 13.947], [9.889, 10.352, 16.094], [0.03, 6.07, 18.892], [1.751, 3.682, 16.991], [10.081, 0.356, 18.692], [0.812, 8.528, 17.758], [0.71, 3.812, 12.437], [7.27, 8.248, 16.386], [3.596, 4.344, 18.379], [1.545, 1.261, 17.489], [10.19, 8.436, 20.189], [1.925, 2.943, 18.408], [2.042, 9.267, 20.418], [9.633, 5.086, 16.06], [8.678, 3.655, 15.686], [5.705, 1.075, 13.095]]}, "structure_after_r2SCAN": {"cell_angstrom": [10.5, 10.5, 30.0], "elements": "Si O Si Si Si O O O O Si O O Si O O O O O Si O O Si O O Si Si O Si O Si O O O O Si O O Si O Si O O O Si Si O Si Si Si O Si O O O Si O O O O O O O O Si O O O O O Si O O O Hf Hf Hf Hf Hf Hf O Hf O Hf O O O O O Hf Hf O O O O Hf O O O Hf O O O O O Hf O O O O Hf Hf Hf Hf O O O O O O O O Hf O Hf O O O Hf O O O O Hf O O O O Hf O Hf O O Hf O V O O V O O Ti V O V O O O O O O O O V O O O V O O Ti O", "tags": "111101100011101111100011001001100010010001111001001111000110010000110111121221211111212122211222211112121211212212112211112112211122112222221222111111111111111111111111111", "positions_angstrom": [[7.96, 8.802, 12.216], [8.154, 10.377, 12.044], [4.94, 8.756, 10.154], [2.6, 7.836, 9.447], [8.864, 7.868, 6.494], [10.241, 1.31, 12.026], [1.99, 7.759, 10.93], [5.533, 2.681, 6.832], [7.373, 4.471, 6.192], [2.384, 2.802, 9.047], [1.075, 9.245, 13.593], [9.309, 4.062, 10.452], [4.683, 6.139, 11.722], [10.433, 10.126, 8.722], [5.31, 10.25, 10.622], [8.72, 1.274, 9.885], [8.084, 8.19, 10.718], [3.282, 1.674, 9.821], [7.508, 7.495, 9.392], [9.747, 3.645, 5.543], [7.304, 3.575, 8.636], [9.928, 2.061, 5.923], [5.342, 3.404, 12.936], [9.181, 8.191, 13.056], [4.35, 5.27, 8.951], [6.373, 3.944, 7.342], [3.524, 9.141, 9.432], [0.784, 9.171, 7.71], [3.167, 4.187, 8.832], [1.748, 6.388, 11.732], [1.025, 5.465, 10.62], [6.188, 0.344, 5.813], [8.029, 0.079, 7.658], [1.421, 7.861, 8.396], [0.369, 4.019, 10.891], [2.064, 2.247, 7.584], [4.922, 0.519, 8.165], [6.124, 2.176, 12.138], [10.311, 8.581, 6.573], [8.949, 4.845, 6.324], [3.718, 6.763, 9.031], [0.81, 6.663, 12.98], [6.557, 8.664, 12.973], [8.47, 4.584, 9.177], [4.766, 1.022, 9.745], [1.906, 10.106, 7.027], [2.13, 1.106, 6.45], [8.724, 1.24, 11.49], [5.07, 1.144, 6.665], [5.334, 5.141, 7.683], [2.267, 10.062, 14.323], [4.737, 7.71, 11.369], [5.625, 2.144, 10.59], [7.677, 5.912, 9.633], [7.746, 10.481, 6.052], [3.649, 1.097, 5.867], [9.071, 6.394, 5.819], [5.068, 5.199, 10.438], [5.656, 5.92, 13.028], [9.815, 1.931, 7.552], [0.899, 1.515, 5.452], [3.705, 9.47, 13.923], [9.45, 4.824, 7.881], [9.256, 0.728, 8.491], [8.181, 7.773, 7.979], [7.981, 8.925, 5.613], [3.173, 5.764, 12.189], [7.735, 2.399, 12.078], [8.751, 1.072, 5.335], [0.125, 7.946, 13.684], [6.02, 8.079, 9.173], [1.049, 2.954, 9.899], [1.775, 0.851, 21.002], [7.061, 8.8, 24.247], [5.474, 7.321, 19.257], [8.811, 6.216, 23.148], [5.308, 0.965, 23.146], [3.717, 4.777, 20.478], [5.309, 6.214, 23.149], [6.277, 8.324, 17.689], [8.735, 7.041, 19.394], [3.521, 6.612, 19.468], [8.814, 1.73, 18.944], [9.794, 2.358, 14.622], [1.808, 10.095, 24.617], [8.89, 5.79, 21.012], [0.064, 4.808, 22.669], [2.052, 3.636, 20.163], [0.06, 8.803, 24.248], [1.809, 6.215, 23.153], [0.056, 10.057, 22.664], [5.048, 9.006, 20.276], [8.607, 3.366, 20.198], [3.558, 10.052, 22.662], [0.06, 3.551, 24.25], [7.061, 2.078, 22.858], [1.807, 2.401, 24.673], [5.419, 6.09, 21.042], [5.621, 9.892, 14.219], [8.842, 7.373, 17.361], [7.41, 8.284, 20.077], [8.811, 7.652, 24.675], [8.876, 0.564, 20.96], [5.309, 10.093, 24.618], [6.831, 10.152, 20.53], [0.061, 7.333, 22.858], [8.43, 2.565, 17.175], [2.163, 9.883, 15.982], [8.808, 10.094, 24.622], [3.583, -0.033, 20.344], [8.811, 0.965, 23.148], [3.56, 8.801, 24.246], [0.222, 10.052, 20.61], [1.809, 7.655, 24.676], [1.599, 5.945, 21.031], [4.389, 4.544, 15.329], [7.062, 10.051, 22.662], [3.559, 7.327, 22.86], [5.254, 0.851, 21.079], [-0.018, 7.508, 15.2], [6.741, 6.822, 15.519], [6.974, 4.552, 20.603], [0.059, 2.085, 22.855], [0.133, 6.41, 16.744], [7.147, 0.729, 18.949], [7.06, 7.328, 22.859], [8.806, 4.843, 24.62], [1.632, 7.324, 19.53], [3.593, 9.45, 18.258], [2.17, 6.007, 16.836], [5.31, 2.401, 24.672], [3.556, 4.8, 22.666], [0.084, 4.408, 20.438], [3.538, 1.451, 18.731], [7.057, 4.802, 22.664], [3.559, 2.078, 22.859], [5.308, 4.842, 24.622], [3.558, 3.55, 24.25], [8.811, 2.402, 24.675], [1.807, 0.967, 23.144], [4.784, 6.28, 17.355], [5.31, 7.652, 24.673], [7.06, 3.549, 24.248], [1.809, 4.844, 24.629], [0.574, 9.96, 17.194], [7.163, 9.49, 15.498], [7.037, 5.842, 19.058], [5.663, 4.573, 14.157], [4.612, 0.371, 16.115], [5.291, 3.598, 20.458], [0.56, 2.129, 13.379], [3.68, 5.169, 16.947], [7.137, 4.09, 14.797], [3.406, 0.256, 17.262], [0.235, 2.73, 19.067], [2.002, 1.132, 13.949], [9.982, 10.117, 16.076], [0.065, 5.795, 18.882], [1.749, 3.414, 17.06], [10.112, 0.056, 18.686], [0.894, 8.268, 17.754], [0.708, 3.705, 12.446], [7.339, 8.028, 16.399], [3.694, 4.14, 18.34], [1.608, 0.981, 17.571], [10.237, 8.156, 20.195], [1.97, 2.67, 18.455], [2.086, 8.988, 20.423], [9.741, 4.805, 16.062], [8.75, 3.411, 15.667], [5.786, 0.986, 13.157]]}, "run_times": ["melt and quench of 2 cells with the learned potential PET-MAD, 64 runs (171 atoms): 2,806 to 5,474 s each on 4 vCPUs (AMD EPYC, Intel Xeon).", "r²SCAN relaxation, 127 runs (171 atoms): 115 to 875 s each on 16 vCPUs (AMD EPYC, Intel Xeon).", "HSE06 single point, 4 runs (171 atoms): 516 to 1,240 s each on 16 vCPUs (AMD EPYC, Intel Xeon)."]}